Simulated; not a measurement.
{"formula": "K5Pu3O12", "space_group": "P-62m", "property": "band gap", "method": {"name": "HSE06, without phonons or spin–orbit coupling", "program": "dft"}, "notes": ["HSE06 exaggerates a metal's splitting of the spins, and can make a half-metal of one that really has no such gap, or no moments.", "The calculation keeps the crystal's symmetry, so it could miss a gap that needs orbitals or charges to order, or atoms to pair.", "The remaining notes are on the crystal's structure and ground state.", "A partly filled 5f shell has several states in r²SCAN, and a calculation can end in one that is up to 0.1 eV per atom above the lowest, with another gap and another ranking of the magnetic orders.", "r²SCAN can give a metal moments that are too large, or that the real one lacks, and can choose the wrong order."], "caution": "Some of these results are doubtful; see the notes after them.", "values": {"band_gap_eV": 0.0, "gap_of_one_spin_eV": 3.79}, "structure": {"cell": {"a": 10.675, "c": 3.452}, "sites": [["K", "2c", "1/3", "2/3", 0], ["K", "3f", 0.2831, 0, 0], ["Pu", "3g", 0.6597, 0, 0.5], ["O", "3f", 0.5367, 0, 0], ["O", "3f", 0.7817, 0, 0], ["O", "6k", 0.2007, 0.7643, 0.5]], "relaxed_in": "r²SCAN", "starting_structure": "a calculated one from the Alexandria database"}, "ground_state": {"method": "r²SCAN", "program": "dft", "energy_above_hull_meV_per_atom": 0, "band_gap_eV": 0.0, "band_gap_with_spin_orbit_eV": 0.0, "magnetic_order": "ferromagnetic", "kind_of_order_is_decided_in_this_method": false}, "notes_on_the_results": {"notes": ["It is a half-metal in HSE06: the minority spin has a gap of 3.79 eV, with the Fermi level about 2.1 eV above the gap's lower edge.", "HSE06's state is the lower of two that were found with the d or f orbitals filled differently, by 30 meV per atom.", "In r²SCAN it is a half-metal too.", "The remaining notes are on the crystal's structure and ground state.", "The ground state's moments on plutonium are the spins alone, without the orbital moments that spin–orbit coupling brings. The real moments on plutonium, and their order, may be quite different, or they may vanish.", "The magnetic order is undecided, since the lowest states are too close to rank with confidence.", "r²SCAN puts the filled 5f levels of plutonium too high and the empty ones too low, which can close a gap, and then makes its magnetic order unreliable. Such salts are usually insulators, so the real crystal may well have a gap."], "on_the_method": {"known_error": "In our tests HSE06 and r²SCAN disagreed on which magnets are half-metals, as on Co₂MnSi and Co₂FeSi, and we have no test of one spin's gap against measurement."}}, "run_times": {"this_property": ["HSE06 single point with band energies (20 atoms, 72 k-points, bands at 6 k-points, spin-polarised): 8.6 min on 16 vCPUs (Intel Xeon).", "HSE06 single point with band energies, 3 runs (20 atoms, 72 k-points, bands at 6 k-points, spin-polarised): 4.8 to 5.2 min each on 32 vCPUs (Intel Xeon), summing to 15 min.", "PBEsol+U single point, 5 runs (20 atoms, 20 k-points, spin-polarised): 20 to 71 s each on 4 vCPUs (Intel Xeon), summing to 2.8 min.", "PBEsol+U search for the lowest filling of the orbitals (20 atoms, 20 k-points, spin-polarised, light settings): 2.3 min on 4 vCPUs (Intel Xeon).", "Together these used 10 vCPU-hours."]}}